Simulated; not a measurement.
{"formula": "Ti2Pt3Zn2", "space_group": "R-3m", "property": "optical response and colour of a metal", "method": {"name": "r²SCAN", "program": "dft", "known_error": "In our tests on 21 metals, its reflectance near 633 nm missed the measured one by 4 percentage points in the median, but by 19 to 28 in copper, TiN and AuAl₂, and in an earlier test by 38 in VN."}, "notes": ["The spectrum is that of independent particles, without local fields or spin–orbit coupling. The free electrons' damping isn't calculated, but taken as 0.1 eV. The transitions between bands are smeared by 0.1 eV, and their lifetimes, which would smooth peaks and dips, are left out.", "A reflectance is a flat surface's at normal incidence, and the colour is that of its mirror reflection in daylight. They and ε are means over polarisations. The film is free-standing and has that mean ε, and the sunlight is AM1.5G. The sphere is far smaller than the wavelength, and a value for a range is a mean over photon energy. The dip is the lowest clear local minimum from 390 to 750 nm, and its place is only rough.", "The lowest plasmon is taken as the first energy at which ε₁ rises through zero with an ε₂ under 2, or under 5 if that zero is sharp. The strongest peak of energy loss can lie far higher. Over 8 eV ε₁ often grazes zero, so the plasmon can be many eV wide, and another zero could have counted. Its energy hasn't been tested against measurement."], "structure": {"cell": {"a": 4.419, "c": 19.995}, "sites": [["Ti", "6c", 0, 0, 0.3888], ["Pt", "3a", 0, 0, 0], ["Pt", "6c", 0, 0, 0.2579], ["Zn", "6c", 0, 0, 0.1308]], "relaxed_in": "r²SCAN", "starting_structure": "a calculated one from the Alexandria database"}, "values": {"unscreened_plasma_energy_of_free_electrons_eV": 2.75, "least_unscreened_plasma_energy_over_polarisations_eV": 2.28, "polarisation_of_plasmon_and_onset": "across c", "lowest_plasmon_eV": 13.47, "interband_onset_eV": null, "reflectance_percent": {"450 nm": 46, "550 nm": 45, "633 nm": 51, "650 nm": 52}, "permittivity_at_633_nm": {"ε1": 3.2, "ε2": 20}, "dip_in_reflectance": {"wavelength_nm": 390, "reflectance_percent": 43}, "interband_ε2": {"0.5 eV": 55, "0.75 eV": 44, "1 eV": 33, "1.25 eV": 27, "1.5 eV": 22, "2 eV": 19, "3 eV": 14, "5 eV": 11}, "colour_CIELAB": {"L*": 74, "a*": 4, "b*": 0, "C*": 4}, "sunlight_absorbed_by_an_opaque_piece_percent": 47, "daylight_through_a_10_nm_film_percent": 27, "width_of_hyperbolic_range_eV": 0.0, "absorption_of_a_small_sphere_in_water_um2_per_um3": {"400 to 700 nm": 13, "700 to 1350 nm": 5.2}, "mean_interband_ε2_from_800_to_2500_nm": 36}, "ground_state": {"method": "r²SCAN", "program": "dft", "energy_above_hull_meV_per_atom": 88, "magnetic_order": "none"}, "notes_on_the_results": {"notes": ["The free electrons' plasma energy is 2.75 eV (3.0 across c and 2.3 along c). The plasmon is given for light polarised across c, where the crystal conducts best. That polarisation's ε₁ first rises through zero at 0.39 eV, but with an ε₂ of 61 that is too damped to count as a plasmon. The lowest zero that is sharp, or has little loss, is the plasmon at 13.47 eV.", "Up to 8 eV, the mean ε₂ of the transitions between bands has local peaks of 58 at 0.6 eV and 19 at 3.8 eV. For light polarised across c, the ε₂ of the transitions between bands is already over 1 at 0.3 eV, the lowest energy that is looked at, so no onset is given. A clear window, in which it stays under 1 just above the plasmon, is looked for only where the plasmon lies under 5 eV.", "The absorption of a small sphere of it in water has no strong, clear peak between 0.5 and 5 eV, but rises to 50 μm² per μm³ by 5 eV. The sphere's plasmon needs ε₁ near −3.5 and a small ε₂.", "From 2.58 eV to 2.87 eV, ε₁ is negative for one polarisation and positive for another, and that is the widest of several such stretches. But to count as hyperbolic it has to be larger in size than ε₂ in both, and no such range is 0.05 eV wide. Within that stretch it comes nearest at 2.68 eV, where ε is 6.9 + 13i across c and −3.4 + 20i along c."]}, "run_times": {"this_property": ["r²SCAN single point with independent-particle optics (7 atoms, 675 k-points, 112 bands, k·p interpolation between the k-points): 73 s on 4 vCPUs (Intel Xeon)."]}}